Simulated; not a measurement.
{"material": "amorphous Ta₅₀Si₄₃Ti₇ oxide", "nominal_atomic_percent": {"O": 69.23, "Si": 13.23, "Ta": 15.38, "Ti": 2.15}, "how_its_cells_were_made": "The learned potential PET-MAD-S 1.6 cooled 6 melts of about 101 atoms (starting temperature 4200 to 4500 K) at 92 to 99 K/ps, with its pressure corrected to DFT's, to 45% of their starting temperature, and then to 300 K in a few ps. VASP, in r²SCAN+rVV10 without spin, then relaxed each glass's atoms and volume at 0 K. Springs kept the hot anions from pairing. So fast a quench leaves more disorder than a real glass has, and the composition may really crystallise or unmix.", "cell": "Number 2 of 6. One cell's values scatter about the glass's.", "atoms_in_the_cell": {"O": 72, "Si": 14, "Ta": 16, "Ti": 2}, "structure": {"method": "A learned potential's quench, last relaxed in r²SCAN+rVV10 by our DFT code.", "cubic_cell_side_angstrom": 11.321, "positions_angstrom": {"O": [[0.49, 8.31, 2.56], [4.9, 0.21, 3.92], [10.37, 0.52, 7.89], [5.83, 3.73, 0.41], [0.85, 7.01, 9.37], [1.02, 2.3, 10.56], [8.07, 2.62, 0.74], [11.07, 10.8, 2.12], [8.54, 11.01, 9.93], [0.56, 1.4, 4.77], [3.39, 4.25, 1.73], [7.58, 6.29, 7.68], [10.99, 9.03, 0.14], [2.91, 8.08, 1.58], [0.11, 9.59, 8.8], [0.68, 3.93, 3.95], [9.18, 8.06, 8.75], [6.77, 1.9, 2.9], [11.11, 3.12, 6.84], [2.43, 10.87, 1.29], [8.14, 4.85, 10.13], [4.46, 8.08, 10.66], [2.65, 10.04, 10.26], [4.41, 6.67, 3.37], [7.38, 8.91, 6.98], [2.22, 7.69, 4.62], [8.24, 5.19, 1.21], [3.8, 1.09, 9.63], [10.16, 1.31, 0.24], [6.75, 2.32, 9.68], [3.35, 6.34, 8.95], [6.57, 4.6, 3.2], [9.76, 4.72, 5.33], [3.41, 4.02, 4.55], [6.0, 6.72, 5.21], [7.43, 9.18, 0.16], [6.8, 8.08, 2.5], [5.66, 11.25, 6.39], [0.72, 2.29, 1.77], [3.06, 0.65, 5.81], [10.49, 4.0, 0.24], [1.55, 4.47, 9.25], [5.37, 6.22, 1.19], [9.26, 8.83, 2.08], [1.83, 5.97, 2.76], [5.01, 10.11, 1.35], [2.42, 6.01, 11.3], [5.22, 7.82, 8.1], [1.64, 0.51, 8.59], [6.15, 10.11, 9.22], [5.82, 5.92, 9.82], [7.38, 10.65, 2.4], [4.57, 8.87, 5.81], [3.67, 5.78, 6.33], [11.1, 6.67, 4.36], [2.74, 1.75, 3.14], [10.01, 6.55, 10.91], [8.2, 3.6, 7.48], [5.02, 2.33, 5.64], [6.62, 0.43, 11.3], [1.77, 10.66, 3.97], [9.44, 2.49, 9.37], [9.44, 7.31, 6.23], [5.53, 4.24, 7.59], [4.69, 1.47, 1.11], [9.43, 3.05, 3.23], [3.8, 3.43, 10.19], [2.87, 3.01, 7.43], [0.87, 10.62, 6.45], [9.2, 1.86, 5.63], [8.42, 6.48, 3.95], [3.8, 10.25, 7.96]], "Si": [[8.36, 7.68, 7.38], [3.04, 11.05, 9.07], [1.07, 7.19, 3.57], [7.72, 9.19, 1.78], [11.21, 2.52, 0.39], [9.34, 5.13, 11.24], [4.65, 0.77, 5.45], [4.72, 7.07, 9.39], [7.11, 10.39, 10.45], [1.57, 0.21, 5.32], [9.67, 6.3, 4.98], [2.02, 5.94, 9.73], [0.35, 10.92, 7.95], [10.78, 9.25, 1.75]], "Ta": [[3.43, 6.17, 1.59], [5.78, 0.36, 2.28], [1.39, 0.43, 2.47], [7.81, 3.36, 2.42], [4.15, 3.87, 6.4], [8.51, 1.5, 10.58], [10.58, 3.05, 4.83], [2.34, 2.75, 9.29], [5.59, 9.58, 7.37], [3.57, 9.38, 0.47], [10.73, 8.09, 9.85], [5.21, 2.16, 10.75], [3.99, 7.22, 5.2], [9.62, 2.24, 7.42], [6.57, 6.48, 3.49], [2.35, 3.55, 3.15]], "Ti": [[7.18, 4.71, 8.37], [6.52, 5.31, 0.11]]}}, "density": {"method": "The volume that VASP's r²SCAN+rVV10 gave after the learned potential's quench.", "known_error": "It was 4% from the measured density (root mean square) in 45 oxide glasses and dense films.", "g_per_cm3": 5.19}, "thermal_conductivity": {"method": "Calculated by the harmonic theory of Allen and Feldman, in r²SCAN+rVV10 without spin, by our plane-wave PAW DFT code. That relaxed the cell's atoms again at its volume, to 0.003 eV/Å, and found its force constants by perturbation theory, at 500 eV and Γ. They were interpolated to 4×4×4 wavevectors, with the long-ranged forces of the Born charges. A mode's diffusivity sums its couplings to the others by the heat flux, and we gave that sum's delta function a Gaussian's standard deviation of 1.2 meV, which is four spacings of the lower half of the modes. The modes have Bose–Einstein statistics, and the structure is frozen at every temperature. Anharmonicity, the long free paths of sound waves, any electrons' heat and a film's interfaces are left out.", "known_error": "It usually reads low, and it failed its check on films. For about 55 bulk oxide glasses at room temperature, it gave a median 0.8 of the measured value, and 0.65 to 1.1 for eight in ten. About a quarter of those were measured as diffusivities, which we multiplied by our own heat capacities. For 19 oxide and nitride films the median was 0.8 too, but that range was 0.5 to 1.6, and it predicted the changes between one laboratory's films no better than assuming none. In–Zn and In–Ga–Zn oxides read 0.45 to 0.75, and no oxide of Hf or Zr could be checked. Other temperatures are nearly unchecked, and the cold values can be much lower still, as Si₃N₄'s was at 100 K.", "at_300_k_w_per_m_k": 0.645, "along_x_y_and_z_at_300_k_w_per_m_k": [0.69, 0.626, 0.62], "by_temperature_w_per_m_k": {"100 K": 0.346, "150 K": 0.462, "200 K": 0.542, "250 K": 0.6, "300 K": 0.645, "400 K": 0.709, "500 K": 0.749, "600 K": 0.776}}, "dielectric_response": {"method": "Perturbation theory in r²SCAN+rVV10 by our DFT code, on a shifted 2×2×2 mesh, with the ions' part from the harmonic modes at Γ. One soft mode can dominate that part in a cell.", "known_error": "These weren't themselves checked against measurements. In 356 oxide cells both constants were a median 2% above those of a method in VASP, whose static constant erred by about 25% against measured oxides. That one was 1.6 to 1.8 times too high for five of nine films with much La or Zr, and only 0.4 to 0.6 of the four highest measured constants, those of Nb₂O₅, SrTa₂O₆, LaLuO₃ and a bismuth borate.", "electronic_dielectric_constant": 3.36, "static_dielectric_constant": 10.1, "mean_born_charges_e": {"O": -2.14, "Si": 3.86, "Ta": 5.73, "Ti": 4.35}}, "run_times": ["r²SCAN+rVV10 relaxation, perturbation theory with a field and Allen–Feldman sums in our DFT code (104 atoms): 600 s on 16 vCPUs (AMD EPYC)."]}